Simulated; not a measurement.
{"material": "amorphous Ga₃₀Ge₃₀W₂₀Zn₂₀ oxide", "nominal_atomic_percent": {"Ga": 10.53, "Ge": 10.53, "O": 64.91, "W": 7.02, "Zn": 7.02}, "how_its_cells_were_made": "The learned potential PET-MAD-S 1.6 cooled 6 melts of about 99 atoms (starting temperature 3000 to 3600 K) at 66 to 79 K/ps, with its pressure corrected to DFT's, to 45% of their starting temperature, and then to 300 K in a few ps. VASP, in r²SCAN+rVV10 without spin, then relaxed each glass's atoms and volume at 0 K. Springs kept the hot anions from pairing. So fast a quench leaves more disorder than a real glass has, and the composition may really crystallise or unmix.", "cell": "Number 2 of 6. One cell's values scatter about the glass's.", "atoms_in_the_cell": {"Ga": 10, "Ge": 11, "O": 65, "W": 7, "Zn": 7}, "structure": {"method": "A learned potential's quench, last relaxed in r²SCAN+rVV10 by our DFT code.", "cubic_cell_side_angstrom": 11.47, "positions_angstrom": {"Ga": [[7.3, 7.85, 5.5], [8.55, 6.06, 8.58], [8.23, 3.21, 3.71], [5.7, 5.2, 4.48], [8.23, 3.61, 7.05], [3.95, 8.27, 10.5], [10.01, 6.74, 6.21], [10.89, 2.94, 5.1], [9.89, 6.13, 0.03], [2.63, 1.04, 7.44]], "Ge": [[3.23, 3.54, 5.93], [8.75, 1.44, 0.95], [9.98, 3.31, 9.89], [4.98, 10.93, 8.78], [9.05, 9.75, 1.03], [6.47, 11.03, 11.18], [0.95, 5.71, 5.27], [4.9, 8.38, 7.18], [5.8, 2.48, 5.64], [3.13, 6.37, 7.61], [10.3, 4.99, 3.01]], "O": [[8.29, 1.92, 2.51], [11.37, 7.0, 10.67], [5.78, 4.23, 10.76], [7.24, 6.82, 9.64], [7.98, 11.21, 7.0], [10.18, 9.07, 11.37], [1.96, 0.31, 3.31], [9.78, 0.08, 9.38], [4.26, 9.48, 3.58], [6.82, 6.59, 4.28], [1.78, 5.84, 3.75], [4.91, 4.28, 5.91], [10.91, 5.66, 1.51], [0.24, 9.86, 4.5], [2.29, 2.85, 7.28], [0.41, 7.04, 6.3], [2.09, 8.43, 10.39], [7.04, 4.74, 8.42], [4.52, 5.32, 3.11], [4.98, 9.9, 10.25], [9.03, 11.12, 4.39], [10.68, 6.03, 4.38], [2.53, 5.23, 6.26], [1.68, 6.07, 8.57], [6.74, 9.54, 4.91], [0.08, 1.26, 5.28], [8.55, 4.89, 2.94], [0.09, 9.35, 8.61], [9.84, 7.25, 8.06], [6.23, 8.1, 1.92], [7.34, 1.06, 0.0], [9.68, 2.6, 11.47], [3.77, 0.65, 8.78], [8.96, 8.85, 2.51], [0.19, 4.26, 6.12], [9.09, 8.1, 5.37], [4.16, 1.91, 5.9], [8.82, 5.34, 6.77], [9.43, 5.03, 10.05], [6.44, 0.95, 4.78], [0.71, 10.6, 10.96], [3.79, 7.39, 6.24], [8.99, 2.68, 8.54], [6.47, 7.65, 7.09], [2.51, 3.38, 4.31], [6.51, 3.5, 4.3], [2.36, 11.23, 6.13], [2.26, 4.9, 1.34], [0.15, 3.32, 9.48], [3.67, 8.64, 0.92], [7.58, 9.65, 11.45], [9.61, 11.39, 1.21], [8.41, 6.81, 0.77], [3.91, 7.93, 8.6], [10.91, 3.41, 3.32], [5.07, 10.12, 7.23], [3.93, 2.84, 2.0], [9.05, 2.92, 5.39], [5.11, 6.87, 10.79], [5.51, 10.91, 1.25], [0.93, 8.25, 1.51], [6.83, 2.42, 7.03], [6.52, 0.08, 9.39], [4.29, 5.29, 8.48], [0.99, 0.6, 8.38]], "W": [[7.54, 11.1, 5.3], [4.91, 9.31, 2.01], [0.56, 8.6, 11.31], [5.78, 5.45, 9.57], [3.16, 4.18, 2.71], [1.17, 11.38, 4.76], [11.45, 10.96, 9.32]], "Zn": [[7.84, 6.94, 2.6], [0.24, 7.32, 8.41], [1.01, 4.18, 8.06], [9.95, 9.32, 4.1], [1.24, 6.4, 2.0], [8.12, 0.92, 8.57], [6.93, 7.66, 11.36]]}}, "density": {"method": "The volume that VASP's r²SCAN+rVV10 gave after the learned potential's quench.", "known_error": "It was 4% from the measured density (root mean square) in 45 oxide glasses and dense films.", "g_per_cm3": 4.71}, "thermal_conductivity": {"method": "Calculated by the harmonic theory of Allen and Feldman, in r²SCAN+rVV10 without spin, by our plane-wave PAW DFT code. That relaxed the cell's atoms again at its volume, to 0.003 eV/Å, and found its force constants by perturbation theory, at 500 eV and Γ. They were interpolated to 4×4×4 wavevectors, with the long-ranged forces of the Born charges. A mode's diffusivity sums its couplings to the others by the heat flux, and we gave that sum's delta function a Gaussian's standard deviation of 1 meV, which is four spacings of the lower half of the modes. The modes have Bose–Einstein statistics, and the structure is frozen at every temperature. Anharmonicity, the long free paths of sound waves, any electrons' heat and a film's interfaces are left out.", "known_error": "It usually reads low, and it failed its check on films. For about 55 bulk oxide glasses at room temperature, it gave a median 0.8 of the measured value, and 0.65 to 1.1 for eight in ten. About a quarter of those were measured as diffusivities, which we multiplied by our own heat capacities. For 19 oxide and nitride films the median was 0.8 too, but that range was 0.5 to 1.6, and it predicted the changes between one laboratory's films no better than assuming none. In–Zn and In–Ga–Zn oxides read 0.45 to 0.75, and no oxide of Hf or Zr could be checked. Other temperatures are nearly unchecked, and the cold values can be much lower still, as Si₃N₄'s was at 100 K.", "at_300_k_w_per_m_k": 0.487, "along_x_y_and_z_at_300_k_w_per_m_k": [0.55, 0.48, 0.433], "by_temperature_w_per_m_k": {"100 K": 0.303, "150 K": 0.38, "200 K": 0.429, "250 K": 0.463, "300 K": 0.487, "400 K": 0.52, "500 K": 0.539, "600 K": 0.551}}, "dielectric_response": {"method": "Perturbation theory in r²SCAN+rVV10 by our DFT code, on a shifted 2×2×2 mesh, with the ions' part from the harmonic modes at Γ. One soft mode can dominate that part in a cell.", "known_error": "These weren't themselves checked against measurements. In 356 oxide cells both constants were a median 2% above those of a method in VASP, whose static constant erred by about 25% against measured oxides. That one was 1.6 to 1.8 times too high for five of nine films with much La or Zr, and only 0.4 to 0.6 of the four highest measured constants, those of Nb₂O₅, SrTa₂O₆, LaLuO₃ and a bismuth borate.", "electronic_dielectric_constant": 3.02, "static_dielectric_constant": 7.76, "mean_born_charges_e": {"Ga": 2.98, "Ge": 3.38, "O": -1.71, "W": 4.09, "Zn": 2.23}}, "run_times": ["r²SCAN+rVV10 relaxation, perturbation theory with a field and Allen–Feldman sums in our DFT code (100 atoms): 609 s on 16 vCPUs (AMD EPYC)."]}